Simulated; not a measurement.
{"title": "Diffusion of Bi through Ti₅Si₃, by Ti vacancies", "series": ["Bi in silicides, on a metal's site", "Guests in Ti₅Si₃, on the Ti site"], "method": "Plane-wave PAW DFT in our DFT code, in a neutral periodic cell of the ideal crystal, of fixed size, at 0 K, with no zero-point energy or spin–orbit coupling. The learned potential PET-OMat-S 1.0 proposed starting structures, and gives none of the values. r²SCAN relaxed them with quicker settings: a 2×2×2 k-mesh, a smearing of 0.2 eV, coarser grids, larger cores for a host's late metals, and plane waves that fade out around 390 eV. r²SCAN's energies are single points at those structures, on a 5×5×5 mesh (interpolated from a coarser one) with that cutoff at 390 eV and a search for lower electronic and magnetic states, and are extrapolated from a smearing of 0.1 eV to none. PBEsol, RPBE and optB86b-vdW gave single points on the coarse mesh, with spin only where r²SCAN has moments and with those structures stretched to each one's own lattice, and take r²SCAN's correction for the mesh.", "search": "The potential found 31 forms and tried 117 paths between them. r²SCAN then made 25 relaxations, screened the saddles that could matter by single points, and made 19 climbing-image elastic bands, from bent starts. No saddle's vibrations were calculated. The search allows one vacancy, within 5.7 Å of the guest, and at most one host atom on a wrong site, so it leaves out clusters of vacancies. This is diffusion through the perfect lattice, while in a real film grain boundaries are often much faster.", "definitions": "The migration barrier is the highest saddle of the lowest path found on which the guest can travel without end, over the defect's lowest form. The pair has to travel as a whole, so the vacancy must also get round the guest, or leave it and come back. A binding energy is positive where the two attract. The activation energies are the highest saddle over the lone guest on its site, with and without the cost of making the vacancy, and hold at low temperature while few guests are paired. But where a vacancy costs less than the binding energy, most guests on these sites are paired in equilibrium, so the one with equilibrium vacancies counts from the pair, and equals the migration barrier. Clusters aren't allowed for. A guest that prefers another sort of site has to pay that difference too. A removed host atom goes to a reservoir at either of two limits. Each is where the host meets that pure element (hexagonal close-packed Ti; diamond-cubic Si) or, if that comes first, where the other element's vacancies cost nothing. Each method has its own limits, which are named as in r²SCAN. These are outer bounds, which ignore antisites, the host's other compounds and any that the guest would form. A relaxation volume is by how much the defect would swell the crystal at a fixed shape (which the bulk modulus also assumes), and directions are on the conventional cell's three axes.", "known_errors": "Against measurements, the main method's activation energies with equilibrium vacancies, taken at a pure element's chemical potential or midway between the two and not at these records' narrower limits, were 51% off on average (2.25 eV, and at worst 101% too high, for Mo in MoSi₂) for 10 cases in TiC, ZrC, NbC, NiAl, MoSi₂, TiSi₂, CoSi₂ and TiN, and 9 were too high. That misses our mark for the values. The other functionals erred alike. The cell's size and the search's limits explain a part. The rest, which wasn't tested, is probably that real samples are off stoichiometry, and diffuse by clusters of defects or along boundaries. So diffusion in a real film may be many decades faster. The barrier wasn't checked apart from the other terms. In tests, a final mesh 1.6 times as dense moved 9 barriers by 0.01 eV on average (0.4% of their size, and 0.03 eV at most), and 21 vacancies' formation energies by 0.03 eV on average (1.4% of their size, and 0.13 eV at most). Cells of twice the size moved 14 barriers by 0.09 eV on average (3.0% of their size, and 0.39 eV at most), and 12 vacancies' formation energies by 0.07 eV on average (2.3% of their size, and 0.29 eV at most). VASP in our DFT code's place moved 7 barriers by 0.01 eV on average (0.3% of their size, and 0.02 eV at most), and 4 vacancies' formation energies by 0.01 eV on average (0.3% of their size, and 0.02 eV at most). The search can miss a lower path or form. Of 53 routes that a test searched again, twice as hard and with other potentials, 4 ended with a saddle or a resting form over 0.1 eV lower, and 2 with one that much higher, by up to 23% of the barrier. Binding energies are less sure in proportion. The denser mesh moved 7 of them by 0.03 eV on average (9% of their size, and 0.06 eV at most), and the larger cells moved 10 by 0.04 eV (10%, and 0.14 eV at most).", "host": {"name": "Ti₅Si₃", "structure": "Mn₅Si₃ type", "space_group": "P6_3/mcm (193)", "r²SCAN lattice constants, Å": [7.444, 7.444, 5.113], "r²SCAN bulk modulus, GPa": 148, "supercell": "144 sites, at least 12.89 Å from their images", "formation energy, eV per atom": {"r²SCAN": -0.81, "PBEsol": -0.84, "RPBE": -0.75, "optB86b-vdW": -0.78}, "r²SCAN chemical potentials, in eV from the pure elements'": {"Ti-rich": {"Ti": 0.0, "Si": -2.17}, "Si-rich": {"Ti": -1.3, "Si": 0.0}}}, "values": {"migration barrier, eV": {"r²SCAN": 2.48, "PBEsol": 2.49, "RPBE": 2.29, "optB86b-vdW": 2.41}, "vacancy's formation energy, eV": {"against pure Ti": {"r²SCAN": 2.87, "PBEsol": 3.0, "RPBE": 2.67, "optB86b-vdW": 2.82}, "Ti-rich": {"r²SCAN": 2.87, "PBEsol": 3.0, "RPBE": 2.67, "optB86b-vdW": 2.82}, "Si-rich": {"r²SCAN": 1.56, "PBEsol": 1.66, "RPBE": 1.47, "optB86b-vdW": 1.58}}, "activation energy with equilibrium vacancies, eV": {"Ti-rich": {"r²SCAN": 4.92, "PBEsol": 5.08, "RPBE": 4.57, "optB86b-vdW": 4.84}, "Si-rich": {"r²SCAN": 3.62, "PBEsol": 3.73, "RPBE": 3.37, "optB86b-vdW": 3.6}}, "binding energy of the lowest pair, eV": {"r²SCAN": 0.43, "PBEsol": 0.42, "RPBE": 0.4, "optB86b-vdW": 0.4}, "activation energy at a fixed concentration of vacancies, eV": {"r²SCAN": 2.05, "PBEsol": 2.07, "RPBE": 1.89, "optB86b-vdW": 2.01}, "the path's highest hop that moves the guest": {"in which": "an atom of Ti moves 3.02 Å and the guest moves 1.56 Å", "its top over the lowest pair, eV": {"r²SCAN": 2.48, "PBEsol": 2.49, "RPBE": 2.29, "optB86b-vdW": 2.41}}, "directions": "That barrier is for travel along [0 0 1] or any equivalent. A vacancy that goes further than 5.7 Å from the guest wasn't tried, and might open more directions at that barrier.", "migration barrier in all three dimensions (an upper bound), eV": {"r²SCAN": 3.78, "PBEsol": 3.5, "RPBE": 3.39, "optB86b-vdW": 3.52}, "agreement": "r²SCAN, PBEsol, RPBE and optB86b-vdW put the migration barrier from 2.29 to 2.49 eV, a spread of 8% of r²SCAN's value."}, "rates": {"about": "Each is log₁₀ of a rate in s⁻¹, as ν exp(−E/kT) with that functional's energy. ν is 3.5 THz, the frequency in a sine-shaped well of the limiting hop's r²SCAN height, length and mass. That leaves out the entropy and the number of equivalent hops, which can add two or more decades, and an error of 0.1 eV is 0.75 decades at 400 °C.", "one pair's passages over the highest saddle": {"100 °C": {"r²SCAN": -21.0, "PBEsol": -21.1, "RPBE": -18.4, "optB86b-vdW": -20.0}, "400 °C": {"r²SCAN": -6.0, "PBEsol": -6.1, "RPBE": -4.6, "optB86b-vdW": -5.5}, "800 °C": {"r²SCAN": 0.9, "PBEsol": 0.9, "RPBE": 1.8, "optB86b-vdW": 1.2}}}, "the lowest form, in r²SCAN": {"form": "The guest is on a site of Ti, 0.25 Å from its centre. Empty site: Ti (3.2 Å from the guest).", "guest's nearest atoms' distances, Å": {"Si": [2.75, 2.75, 3.06, 3.06, 3.12], "Ti": [3.06, 3.07, 3.12, 3.14, 3.17, 3.17, 3.17, 3.25, 3.27]}, "guest's moment, μB": 0.0, "relaxation volume, Å³": 4.6, "atoms around the guest (x y z from it, Å)": "Si 2.32 1.49 -0.07; Si -2.44 -1.28 -0.02; Ti 0.16 3.05 -0.02; Si 1.50 -2.67 0.04; Si 0.67 -1.22 2.73; Ti -2.75 1.37 -0.03; Si 0.67 -1.18 -2.80; Ti 1.05 1.39 2.59; Ti -1.76 -0.26 2.59; Ti 2.84 -0.79 -1.15; Ti 1.06 1.39 -2.64; Ti -1.76 -0.24 -2.63; Ti -0.77 -2.88 -1.31; Ti -0.79 -2.90 1.28"}, "the highest saddle, in r²SCAN": {"on a hop in which": "an atom of Ti moves 3.02 Å and the guest moves 1.56 Å", "guest's nearest atoms' distances, Å": {"Si": [2.69, 2.86, 3.03, 3.23], "Ti": [2.76, 2.91, 2.92, 2.95, 3.1, 3.23, 3.25, 3.29, 3.46]}, "guest's moment, μB": 0.0, "relaxation volume, Å³": 12.7, "atoms around the guest (x y z from it, Å)": "Si -2.25 -1.43 0.30; Ti 2.04 0.19 1.85; Si 2.46 1.44 -0.21; Ti -2.62 1.23 0.23; Ti -1.59 -0.40 -2.42; Ti 0.35 2.92 0.18; Si 0.88 -1.32 -2.58; Ti 1.26 1.28 -2.53; Si 1.69 -2.73 0.33; Ti -0.56 -3.01 -1.04; Ti -1.54 -0.39 2.84; Ti 3.02 -0.92 -0.95; Ti -0.58 -3.04 1.55"}, "path": {"about": "Energies here are r²SCAN's with the quicker settings, over form A, which is the lowest with the final ones. These hops can be repeated without end, and each round advances the guest by 2.56 Å along [0 0 1] on average.", "forms": {"A": {"energy, eV": 0.0, "form": "The guest is on a site of Ti, 0.25 Å from its centre. Empty site: Ti (3.2 Å from the guest)."}, "B": {"energy, eV": 0.3, "form": "The guest lies off the sites, 1.73 Å from the nearest. Empty sites: Ti (1.7 Å from the guest), Ti (1.7 Å from the guest)."}}, "hops": [{"from": "A", "to": "B", "in which": "an atom of Ti moves 3.02 Å and the guest moves 1.56 Å", "top, eV": 2.46}, {"from": "B", "to": "A", "in which": "an atom of Ti moves 3.02 Å and the guest moves 1.56 Å", "top, eV": 2.46}, {"from": "A", "to": "A", "in which": "an atom of Ti moves 2.26 Å", "top, eV": 1.33}]}, "run_times": ["r²SCAN relaxation of the perfect supercell, in our DFT code (144 atoms): 132 s on 16 vCPUs (AMD EPYC).", "r²SCAN single points at the full cutoff, on the fine mesh with a search for lower electronic states, and on the coarse mesh, in our DFT code, 2 runs (143 to 144 atoms): 1,320 to 3,251 s each on 32 vCPUs (AMD EPYC).", "single points in PBEsol, RPBE, optB86b-vdW, in our DFT code, 2 runs (143 to 144 atoms): 230 to 1,981 s each on 8 vCPUs (AMD EPYC).", "relaxations of a reference crystal or molecule in each functional, in our DFT code, 8 runs (2 to 16 atoms): 5 to 50 s each on 8 vCPUs (AMD EPYC, Intel Xeon 6975P-C).", "a search for forms and paths with the learned potential PET-OMat-S 1.0, which only proposes structures (143 atoms): 1,330 s on 8 vCPUs (AMD EPYC).", "a stretch of the search for the lowest path, which is many r²SCAN relaxations and elastic bands, in our DFT code (143 atoms): 563 s on one H100.", "r²SCAN single points at the full cutoff, on the fine mesh with a search for lower electronic states, and on the coarse mesh, in our DFT code, 5 runs (143 to 144 atoms): 71 to 165 s each on one H100.", "single points in PBEsol, RPBE, optB86b-vdW, in our DFT code, 2 runs (143 to 144 atoms): 11 to 89 s each on one H100.", "a search for single sites' forms with the learned potential PET-OMat-S 1.0, which only proposes structures, 2 runs (143 to 144 atoms): 93 to 348 s each on 4 vCPUs (AMD EPYC, Intel Xeon).", "r²SCAN relaxations of one site, in our DFT code, 2 runs (143 to 144 atoms): 330 to 1,267 s each on 8 vCPUs (AMD EPYC, AMD EPYC 9755)."]}